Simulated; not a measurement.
{"property": "core-level binding energies and their shifts (XPS)", "surface": "dried amorphous SiO₂, with strained, exposed Si and 1.4 free OH per nm²", "species": "NH3 (ammonia), adsorbed whole. Its N is bonded to 1 Si of the surface.", "structure_from": "r²SCAN+rVV10 in our DFT code relaxed it, after a search with a learned potential. It's the lowest structure found in which the adsorbate stays whole, and its reactions, which may lead lower, weren't searched for.", "series": ["Core levels after adsorption of the hydrides of C, N, O and F on dried amorphous SiO₂, with strained, exposed Si and 1.4 free OH per nm², changing the element", "Core levels after adsorption of the hydrides of group 15 on dried amorphous SiO₂, with strained, exposed Si and 1.4 free OH per nm², changing the element", "Core levels after adsorption of ammonia and the methylamines on dried amorphous SiO₂, with strained, exposed Si and 1.4 free OH per nm², changing the number of methyl groups", "Core levels after adsorption of ammonia and the primary amines, RNH2, on dried amorphous SiO₂, with strained, exposed Si and 1.4 free OH per nm², changing the group R", "Core levels after adsorption of NHx on dried amorphous SiO₂, with strained, exposed Si and 1.4 free OH per nm², changing the number of H", "Core levels after adsorption of NH3 on amorphous SiO₂, changing how the surface is ended"], "slab": "The slab was cut from a glass that the learned potential PET-MAD-S 1.6 quenched from the melt, and that r²SCAN+rVV10 relaxed to zero stress. Its lower part is held, and the cut bonds there are capped with H or OH. That potential chose which silanols to condense, and annealed the top, and r²SCAN+rVV10 then chose among several forms. Here its cell has 58 O, 29 Si, 11 H and N in all, on 1.45 nm², which makes 0.69 of the added species per nm². This is one patch of 1.5 nm² of one glass, whose sites differ from each other and from other patches'. It has strained small rings, and hollows about 5 Å deep. Its two silanols are a vicinal pair, with no hydrogen bond. One top Si is strongly flattened, and may be unusually reactive. The clean face is metastable, as a rearranged form of a slab of 95 atoms lies about 2.4 eV lower in r²SCAN+rVV10.", "definition": "A binding energy is the energy that takes one electron out of that atom's core shell, with the other electrons relaxed and the nuclei held, as in the main line of an X-ray photoelectron spectrum (XPS). It counts from the clean face's vacuum level, with the substrate's own lines held where they are on the clean face, as spectra are aligned in practice. A measured spectrum counts from the sample's Fermi level, and so lies several eV lower, so it's the distances between the lines here, the substrate's included, that compare with one. A shift is this line less the other, so that a positive one is a higher binding energy. Its initial-state part is the change in the depth of the shell's Kohn–Sham level without a hole, and its final-state part is the rest, which is negative where the hole is better screened. Satellites, multiplets and vibrations are left out.", "method": "Plane-wave PAW DFT in VASP 6.6.1, in r²SCAN, HSE06 and PBEsol, all on that one structure, with a cutoff of 450 eV, real-space projectors, Gaussian smearing of 0.05 eV, the Γ point, and the Coulomb kernel cut off across the vacuum. The PAW files are O, Si_GW, H and N_GW. Each energy is the difference of two self-consistent total energies, with and without the hole (ΔSCF). The hole is spherical and has no spin, and the rest of the core is frozen. The runs have no spin. The electron leaves the slab. Our own classical correction turns the thin slab, with a hole in every cell, into a thick solid with one hole. It treats the hole as a charge in a layered dielectric (after Komsa and Pasquarello, Phys. Rev. Lett. 110, 095505, 2013), whose permittivity is the slab's own answer to a field in r²SCAN. With a hole the bands' fillings are held, with few or no empty bands, so VASP's warnings of too few bands and of their order are expected. The energy is minimised until a step gains under 3 meV, or for at most 16 steps (twice, if those still gain over 30), in PBEsol from the ground state's orbitals, and then in each other functional from the last one's. That aims at the state which grows out of the ground state, though where the hole pulls an empty level down, electrons can drift into it. Charges are Bader's, from critic2, and count the hole's own. They're only a rough guide to a shift, since a hole makes its atom's basin swell, and the border between two atoms of one element moves easily. So a species' gain of Bader electrons overstates what the hole draws from the slab, most of all where its atom is bonded to the surface. A bond here is a distance within about 0.4 Å of the sum of two covalent radii.", "scale": "The calculation gives only differences, so each functional is made to match one measured line of each element, which no shift depends on: N 1s at 405.52 eV in NH3 gas (as given by Jana and Herbert, 2023); Si 2p3/2 at 107.1 eV in SiH4 gas (our estimate from the 107.3 eV that Ozaki et al., 2016 give for Si 2p, which we take for the doublet's centre); O 1s at 539.9 eV in H2O gas (as given by Ozaki et al., 2016).", "known_errors": "Our lab check was on OH, water and small molecules on oxides, half of them on TiO₂. r²SCAN missed 14 measured shifts between two lines of one element in one sample by 0.30 eV on average, or 11% of their mean size (HSE06 by 0.31 eV and PBEsol by 0.29 eV), and by 1.1 at most, and had the right sign in 14 of the 14 of 0.2 eV or more. It missed 4 distances between lines of unlike elements by 0.34 eV on average, or 0.16% (HSE06 by 0.26 eV and PBEsol by 0.53 eV), and by 0.5 at most. That met our own marks. It had no case like this one, with such a species on this sort of substrate, so these values' errors may be larger. On the molecules by which we chose the PAW files, r²SCAN's shifts differed on average from those of all-electron PySCF, whose whole core relaxes, by 0.04 eV for N (1%; 8 molecules; 0.02 eV in the final-state part alone), 0.18 eV for Si (7%; 6 molecules; 0.11 eV in the final-state part alone) and 0.03 eV for O (2%; 8 molecules; 0.05 eV in the final-state part alone). In tests on a few insulators and semiconductors, a line moved by 0.03 eV on average and 0.16 at most with the holes twice as far apart, at the same coverage (21 holes, in PBEsol); by 0.03 eV on average and 0.10 at most with a thicker slab (9 holes, in PBEsol); by 0.01 eV on average and 0.08 at most with a finer k-mesh (15 holes, in PBEsol); by 0.03 eV on average and 0.13 at most with a cutoff of 600 eV and exact projectors (9 holes, in r²SCAN). Between our thin slabs of one compound, the distance of the substrate's own lines from each other varies by up to about 0.4 eV (0.7 in SrTiO₃). No shift of a surface species from a free molecule was checked against measurements, and such a one also has the error of the face's vacuum level. The lines are for this coverage, and include the field of the species in the other cells. In three PBEsol tests outside metals, a quarter of the coverage moved a line by 0.14 to 0.37 eV, or 14 to 27% of the species' change to the vacuum level. A line also depends on its structure: bonds 0.02 Å shorter moved one molecule's Hf 4f by 0.22 eV.", "substrate": {"about": "Its own lines are of a hole on one atom near the clean slab's middle, which is only 5 Å under its outermost atoms, moved by their initial-state shifts to the mean of that element's atoms there.", "binding_energy_eV": {"Si 2p3/2": {"r²SCAN": 108.81, "HSE06": 108.85, "PBEsol": 108.57}, "O 1s": {"r²SCAN": 538.17, "HSE06": 538.16, "PBEsol": 538.18}}, "standard_deviation_of_those_atoms'_levels_in_r²SCAN_eV": {"Si": 0.18, "O": 0.16}, "electronic_permittivity_in_the_slab's_middle_in_r²SCAN": 2.3, "change_of_the_vacuum_level_from_the_clean_face's_in_r²SCAN_eV": -1.09}, "lines": [{"line": "N 1s", "atom": "N1", "which_is": "N in NH3, bonded to 3 H, and to Si of the surface", "atoms_like_it_with_itself": 1, "bond_lengths_ang": {"H": [1.02, 1.02, 1.02], "surface Si": [1.9]}, "height_over_the_clean_face's_outermost_heavy_atom_ang": 0.2, "binding_energy_eV": {"r²SCAN": 408.41, "HSE06": 408.46, "PBEsol": 408.3}, "shifts": [{"from": "free NH3's N bonded to 3 H", "eV": {"r²SCAN": 2.89, "HSE06": 2.94, "PBEsol": 2.78}, "initial-state_part_in_r²SCAN_eV": 4.06, "final-state_part_in_r²SCAN_eV": -1.17}], "in_r²SCAN": {"bader_charge_without_and_with_the_hole_e": [-1.37, -1.38], "species'_gain_of_bader_electrons_with_the_hole": 0.15, "correction_for_the_hole's_images_already_included_eV": 2.32}}, {"line": "Si 2p3/2", "atom": "Si2", "which_is": "surface Si bonded to 4 O, and to N of the species", "atoms_like_it_with_itself": 1, "bond_lengths_ang": {"O": [1.69, 1.73, 1.73, 1.75], "species N": [1.9]}, "height_over_the_clean_face's_outermost_heavy_atom_ang": -1.5, "binding_energy_eV": {"r²SCAN": 109.43, "HSE06": 109.51, "PBEsol": 109.17}, "shifts": [{"from": "the substrate's own line", "eV": {"r²SCAN": 0.62, "HSE06": 0.66, "PBEsol": 0.6}, "initial-state_part_in_r²SCAN_eV": 0.78, "final-state_part_in_r²SCAN_eV": -0.16}], "in_r²SCAN": {"bader_charge_without_and_with_the_hole_e": [3.21, 3.3], "correction_for_the_hole's_images_already_included_eV": 2.15}}], "agreement_of_the_functionals": {"shifts_whose_sign_they_agree_on": 2, "shifts_whose_sign_they_disagree_on": 0, "their_mean_span": "0.11 eV, or 6% of the shifts' mean size"}, "clean_face's_top_atoms'_binding_energies_in_r²SCAN_eV": ["Si bonded to 4 O, 1.1 Å deep: 109.34"], "structure": {"about": "In Å, with z along the outward normal. The atoms with lines are numbered, and the rest of the species and the slab's nearest atoms follow.", "cell_ang": [[12.048, 0.0, 0.0], [-0.184, 12.041, 0.0], [0.0, 0.0, 21.0]], "atoms": ["N1 0.00 0.00 0.00", "Si2 -0.77 0.14 -1.73", "H -0.59 0.46 0.69", "H 0.16 -0.97 0.24", "H 0.90 0.48 -0.01", "O 0.25 1.12 -2.66", "O -1.49 1.62 -1.18", "O -2.28 -0.69 -1.58", "O 0.21 -1.24 -2.16", "O -2.10 0.62 -4.10", "Si -2.83 2.41 -1.51", "Si 0.31 1.86 -4.07", "Si -3.88 -0.31 -1.78", "Si 1.37 -1.71 -3.20", "O -1.91 -2.01 -4.01", "O -4.02 1.25 -1.23", "Si -2.87 -0.78 -4.40"]}, "run_times": ["the ground state of a slab in VASP, in PBEsol and then r²SCAN and then HSE06, with its answer to a field (99 atoms): 692 s on 16 vCPUs (AMD EPYC).", "a core hole of a slab in VASP, in PBEsol and then r²SCAN and then HSE06, 2 runs (99 atoms): 398 to 471 s each on 16 vCPUs (AMD EPYC, Intel Xeon)."]}